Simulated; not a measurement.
{"formula": "KFe2(HSeO3)(SeO3)3", "space_group": "P2", "property": "band gap and magnetic moments under pressure", "method": {"name": "r²SCAN+U (U = 2.5 eV on Fe), from cells of slightly less and more volume with the shape and atoms relaxed, at 0 K", "program": "dft", "known_error": "In our tests of r²SCAN on nine mostly stiff crystals without moments, the gap's dE/d ln V was on average 1.0 eV from the measured one and its dE/dP 7 meV per GPa, though a soft crystal's error per GPa can be many times that, and those tests say nothing of a magnet's slopes."}, "notes": ["The remaining notes are on the crystal's structure and ground state.", "In our tests on oxides, the gap in r²SCAN with a U missed measured ones by 0.5 eV on average, and was about as often too wide as too narrow.", "r²SCAN+U can choose the wrong magnetic order, or give one to a crystal that really has none."], "values": {"gap_slope_with_pressure_meV_per_GPa": 32.1, "gap_slope_with_log_volume_eV": -1.38, "least_direct_gap_slope_with_log_volume_eV": -1.38, "log_moment_slope_with_log_volume": -0.01, "hydrostatic_bulk_modulus_GPa": 42.9}, "structure": {"cell": {"a": 10.049, "b": 5.295, "c": 10.64, "beta": 97.21}, "sites": [["K", "1a", 0, -0.0059, 0], ["K", "1d", 0.5, 0.0812, 0.5], ["Fe", "2e", 0.2424, 0.0545, 0.7574], ["Fe", "2e", 0.2476, 0.5692, 0.2599], ["H", "2e", 0.4822, 0.3844, 0.7339], ["Se", "2e", 0.0978, 0.0783, 0.3554], ["Se", "2e", 0.2352, 0.5618, 0.5733], ["Se", "2e", 0.2731, 0.5498, 0.9379], ["Se", "2e", 0.4086, 0.0413, 0.1528], ["O", "2e", 0.0696, 0.1256, 0.6534], ["O", "2e", 0.0997, 0.777, 0.2986], ["O", "2e", 0.1443, 0.2468, 0.2304], ["O", "2e", 0.1793, 0.7512, 0.8379], ["O", "2e", 0.1944, 0.2707, 0.9028], ["O", "2e", 0.2116, 0.6351, 0.0744], ["O", "2e", 0.3047, 0.846, 0.6139], ["O", "2e", 0.3119, 0.4902, 0.4433], ["O", "2e", 0.3278, 0.3627, 0.6805], ["O", "2e", 0.3832, 0.8648, 0.2788], ["O", "2e", 0.4219, 0.3526, 0.2269], ["O", "2e", 0.4293, 0.0028, 0.8625]], "relaxed_in": "r²SCAN+U (U = 2.5 eV on Fe)", "starting_structure": "a calculated one from the Materials Project"}, "ground_state": {"method": "r²SCAN+U", "program": "dft", "energy_above_hull_meV_per_atom": 0, "band_gap_eV": 2.48, "magnetic_order": "ferrimagnetic"}, "notes_on_the_results": {"notes": ["With 2% less and more volume (steps of 0.02 in ln V), and the shape and atoms relaxed, in the same magnetic order, the pressure changes by +0.91 and −0.81 GPa, which is a bulk modulus of 42.9 GPa. Each 1% of volume changes a by 0.46%, b by 0.19% and c by 0.32%, and the angles too.", "The r²SCAN+U gap changes by +28 meV when squeezed and by −27 meV when stretched, so dE/d ln V is −1.38 eV and dE/dP is 32.1 meV per GPa.", "The gap stays direct, so the least direct gap has nearly the same slope.", "The integral of the spin density's size, which is 0.49 μB per atom, changes by +0.02% when squeezed and by −0.02% when stretched, so d ln m/d ln V is −0.01.", "The remaining notes are on the crystal's structure and ground state.", "Its opposed Fe moments are equal, as in an antiferromagnet, and it counts as ferrimagnetic only because no symmetry relates their sites."]}, "run_times": {"this_property": ["r²SCAN+U relaxation in a fixed cell, 7 runs (40 atoms, 72 k-points, spin-polarised): from 89 s (4 steps) to 4.6 min (9 steps) on 16 vCPUs (AMD EPYC), summing to 22 min.", "r²SCAN+U single point with band energies, 3 runs (40 atoms, 72 k-points, bands at 37 k-points, spin-polarised): 85 to 92 s each on 16 vCPUs (AMD EPYC), summing to 4.4 min.", "Together these used 7.0 vCPU-hours."]}}